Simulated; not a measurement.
{"formula": "K2NaTlBr4", "space_group": "P2/m", "property": "Bader charges", "method": {"name": "r²SCAN+rVV10, with Bader's analysis of the density", "program": "our DFT code", "known_error": "In our tests on over 100 crystals, our DFT code's and VASP's mean charges of an element differed by 0.01 e in the median, and by about 0.3 e at most, in perchlorates, where our DFT code's match a calculation with all the electrons."}, "notes": ["A Bader charge is not an oxidation state: in a salt it's usually smaller, and in an alloy it also counts how the atoms share the space.", "Our own script averages the atoms' charges, and gives any maximum of the density on a bond between two like atoms of a non-metal or metalloid to those atoms.", "The values leave out spin–orbit coupling.", "The remaining notes are on the crystal's structure and ground state.", "Without spin–orbit coupling, the gap in r²SCAN+rVV10 of a halide of Tl or Pb is typically about 10% too narrow.", "With spin–orbit coupling a gap in r²SCAN+rVV10 is usually too narrow, so it needn't be nearer the real one than the gap without."], "values": {"mean_charges_e": {"K": 0.84, "Na": 0.89, "Tl": 0.65, "Br": -0.8}, "mean_basin_volumes_Å3": {"K": 21.8, "Na": 10.7, "Tl": 31.9, "Br": 44.8}}, "structure": {"cell": {"a": 7.811, "b": 4.525, "c": 7.954, "beta": 109.21}, "sites": [["K", "1a", 0, 0, 0], ["K", "1f", 0, 0.5, 0.5], ["Na", "1e", 0.5, 0.5, 0], ["Tl", "1g", 0.5, 0, 0.5], ["Br", "2m", 0.2652, 0, 0.7697], ["Br", "2n", 0.2556, 0.5, 0.2341]], "relaxed_in": "r²SCAN+rVV10", "starting_structure": "a calculated one from the Alexandria database"}, "ground_state": {"method": "r²SCAN+rVV10", "program": "our DFT code", "energy_above_hull_meV_per_atom": 31, "magnetic_order": "none"}, "run_times": {"this_property": ["Our DFT code, r²SCAN+rVV10 single point with Bader charges (8 atoms, 128 k-points): 20 s on 4 vCPUs (Intel Xeon)."]}}